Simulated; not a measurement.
{"formula": "ZnGeP2", "space_group": "I-42d", "property": "the elastic constants, and the bulk, shear and Young's moduli", "method": {"name": "small strains, starting from the crystal as relaxed in vdW-DF2", "program": "VASP 6.6.1", "run_in": "vdW-DF2", "as_run": ["VASP strained the relaxed crystal, in vdW-DF2."], "in_general": "The cell is strained slightly along each independent direction, its atoms are relaxed, and the elastic constants are read from the stresses, in the ground state's own method and magnetic order. The moduli are Hill's means for a dense polycrystal at 0 K. They say how a perfect crystal gives at first, and nothing of when it yields or breaks. Our DFT code, VASP or ABINIT gives the forces and stresses, and our own scripts fit the constants to them. Outside our DFT code they also relax the atoms, and they correct VASP's stress for its cutoff."}, "notes": ["VASP strained the relaxed crystal, in vdW-DF2."], "structure": {"cell": {"a": 5.643, "c": 11.132}, "sites": [["Zn", "4a", 0, 0, 0], ["Ge", "4b", 0, 0, 0.5], ["P", "8d", 0.2536, 0.25, 0.125]], "relaxed_in": "vdW-DF2", "starting_structure": "a measured one from the Crystallography Open Database"}, "values": {"bulk_modulus_in_GPa": 60, "shear_modulus_in_GPa": 43, "Young's_modulus_in_GPa": 104}, "notes_on_the_results": {"notes": ["Elastic constants in GPa (atoms relaxed under strains of about 1%, x along a and y in the plane of a and b): C₁₁ = 101, C₁₂ = 39.2, C₁₃ = 39.4, C₃₃ = 98.6, C₄₄ = 54.4, C₆₆ = 53.0.", "A polycrystal, by Hill's mean: bulk modulus 59.7 GPa, shear modulus 42.9 GPa, Young's modulus 104 GPa, Poisson's ratio 0.21."]}, "run_times": {"this_calculation": ["The learned potential PET-OMat, finite-difference Hessian to precondition DFT's relaxation, 4 runs (8 atoms): 9 s each on 4 vCPUs (AMD EPYC), summing to 36 s.", "VASP, vdW-DF2 relaxation in a fixed cell for the elastic constants, 4 runs (8 atoms, 12×12×12 k-mesh): from 8.0 min to 16 min (both of those: 3 steps) on 16 vCPUs, summing to 47 min.", "Together these used 13 vCPU-hours."]}}